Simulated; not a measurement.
{"formula": "CsAuNpTe3", "space_group": "Cmcm", "property": "altermagnetism and spin splitting", "method": {"name": "r²SCAN+rVV10", "program": "dft", "known_error": "Its classing of a given order agreed with a second analysis for all 137 antiferromagnets in our tests, so it is as sure as the calculated order and structure."}, "notes": ["These values belong to the calculated collinear order, which may well not be the real one, and another order would have others.", "The values leave out spin–orbit coupling.", "The remaining notes are on the crystal's structure and ground state.", "A partly filled 5f shell has several states in r²SCAN, and a calculation can end in one that is up to 0.1 eV per atom above the lowest, with another gap and another ranking of the magnetic orders.", "The moments on neptunium are the spins alone, without the orbital moment, which opposes the spin and is usually as large or larger. The real moments on neptunium, and their order, may be quite different, or they may vanish.", "With moments on an open 5f shell, the gap in r²SCAN+rVV10 was typically one to two thirds of HSE06's in our tests, both without spin–orbit coupling, which may narrow them.", "r²SCAN+rVV10 can choose the wrong magnetic order, or give one to a crystal that really has none."], "caution": "The crystal's structure or ground state is in some doubt; see the notes after the results.", "structure": {"cell": {"a": 4.411, "b": 16.692, "c": 11.406}, "sites": [["Cs", "4c", 0, 0.2502, 0.25], ["Au", "4c", 0, 0.5385, 0.25], ["Np", "4a", 0, 0, 0], ["Te", "4c", 0, 0.9362, 0.25], ["Te", "8f", 0, 0.3747, 0.5464]], "relaxed_in": "r²SCAN+rVV10", "starting_structure": "a calculated one from the Open Quantum Materials Database"}, "values": {"is_altermagnet": false, "largest_spin_moment_within_a_sphere_μB": 3.36, "best_other_order_less_best_altermagnet_meV_per_magnetic_atom": -5.6}, "ground_state": {"method": "r²SCAN+rVV10", "program": "dft", "energy_above_hull_meV_per_atom": 0, "magnetic_order": "antiferromagnetic", "kind_of_order_is_decided_in_this_method": false}, "notes_on_the_results": {"notes": ["In the calculated order, spins are opposed in all of the Np–Np pairs at 4.41 Å and in all at 5.70 Å. The real crystal's pattern can be another.", "It isn't an altermagnet, since a translation takes one spin's atoms to the other's, which makes the two spins' bands the same at every k-point. Of the orders that were searched, the best altermagnet lies 5.6 meV per Np higher. That compares the best order of each sort on the structure and k-points of the search's rougher runs, and so leaves out what each gains by relaxing.", "The remaining notes are on the crystal's structure and ground state.", "The magnetic order is undecided, since the states that were compared may fill their orbitals differently.", "In rougher runs, whose k-points may differ, another magnetic order lies only 1.3 meV per Np above the one that is given, and has a gap in r²SCAN+rVV10 that is about 0.3 eV narrower.", "An earlier run with moments ended about 21 meV per atom below the ground state that is given, in a state of the electrons that the final runs didn't find again. So the crystal's energy is probably too high by about that, and the differences between its magnetic orders are in doubt.", "The ground state's band edges weren't searched for again with spin–orbit coupling, so its gap with that may be too wide."]}}